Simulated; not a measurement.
{"formula": "FePt", "space_group": "P4/mmm", "property": "sound speeds, the Debye temperature, and rough estimates of the thermal conductivity", "method": {"name": "Christoffel's equation for sound, starting from the crystal as relaxed in PBE", "program": "dft", "run_in": "PBE", "by_quantity": ["Debye temperature, longitudinal speed of sound, transverse speed of sound: PBE, from the elastic constants"], "in_general": "The elastic constants, from strained cells in the ground state's own method, give the speeds and the Debye temperature. Cahill's model gives the conductivity of a glass, and Slack's formula a rough one for the crystal, with no scattering calculated and the anharmonicity guessed from Poisson's ratio. In our test on 51 measured crystals, with r²SCAN's elastic constants, Slack's was typically off by a factor of 2.6, either way. The ground state's own program gives the stresses. Our own scripts fit the elastic constants to them, and apply the published formulas."}, "values": {"longitudinal_sound_speed_of_a_polycrystal_in_km/s": 4.7, "shear_sound_speed_of_a_polycrystal_in_km/s": 2.51, "Debye_mean_of_the_sound_speeds_in_km/s": 2.77, "highest_sound_speed_in_any_direction_in_km/s": 5.03, "lowest_sound_speed_in_any_direction_in_km/s": 1.9, "acoustic_impedance_of_a_polycrystal_in_MRayl": 69.8, "Debye_temperature_from_the_elastic_constants_in_K": 343, "least_lattice_thermal_conductivity_at_300_K_by_Cahill's_model_in_W/(m_K)": 0.85, "lattice_thermal_conductivity_at_300_K_by_Slack's_formula_in_W/(m_K)": null}, "structure": {"cell": {"a": 2.729, "c": 3.765}, "sites": [["Fe", "1a", 0, 0, 0], ["Pt", "1d", 0.5, 0.5, 0.5]], "relaxed_in": "PBE", "starting_structure": "a measured one from the Crystallography Open Database"}, "notes_on_the_results": {"notes": ["Sound, from the elastic constants by the DFT code's PBE: in a polycrystal 4.70 km/s lengthwise and 2.51 in shear, from a bulk modulus of 203 GPa, a shear modulus of 93.4 GPa and a density of 14.86 g/cm³. Its acoustic impedance is 69.8 MRayl.", "The three waves' speeds in km/s are 5.03, 2.73 and 1.90 along a; 4.52, 2.73 and 2.73 along c. Over all directions they range from 1.90 to 5.03.", "Debye temperature: 343 K, from a mean speed of 2.77 km/s, which is over the single crystal's directions and weights the slowest waves most.", "Cahill's model gives 0.85 W/(m K) at 300 K for the conductivity that its lattice would have as a glass, which is roughly the least that it could have.", "In PBE it is a metal, whose electrons carry and scatter heat, so Slack's estimate is left out."]}, "run_times": {"this_calculation": ["PBE relaxation in a fixed cell for the elastic constants, 5 runs (2 atoms, 19,800 k-points, spin-polarised, 1 step): 9 to 64 s each on 16 vCPUs, summing to 3.0 min."]}}